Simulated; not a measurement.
{"formula": "NaAg4F7", "space_group": "P1", "property": "altermagnetism and spin splitting", "method": {"name": "r²SCAN", "program": "dft", "known_error": "Its classing of a given order agreed with a second analysis for all 137 antiferromagnets in our tests, so it is as sure as the calculated order and structure."}, "notes": ["The remaining notes are on the crystal's structure and ground state.", "r²SCAN can choose the wrong magnetic order, or give one to a crystal that really has none."], "caution": "The crystal's structure or ground state is in some doubt; see the notes after the results.", "values": {"is_altermagnet": false, "largest_spin_moment_within_a_sphere_μB": 0.47}, "structure": {"cell": {"a": 3.297, "b": 5.636, "c": 9.551, "alpha": 105.62, "beta": 92.38, "gamma": 99.84}, "sites": [["Na", "1a", 0, 0, 0], ["Ag", "1a", -0.1182, 0.7722, 0.5822], ["Ag", "1a", 0.2146, 0.3802, 0.7758], ["Ag", "1a", 0.5242, 0.1667, 0.3782], ["Ag", "1a", 0.7597, 0.5506, 0.1582], ["F", "1a", -0.166, 0.7084, 0.7889], ["F", "1a", 0.0767, 0.2948, 0.2211], ["F", "1a", 0.1706, 0.4575, 0.5283], ["F", "1a", 0.4435, 0.8052, 0.0954], ["F", "1a", 0.5801, 0.268, 0.957], ["F", "1a", 0.5854, 0.0835, 0.6292], ["F", "1a", 0.92, 0.8167, 0.3674]], "relaxed_in": "r²SCAN", "starting_structure": "a calculated one from the Alexandria database"}, "ground_state": {"method": "r²SCAN", "program": "dft", "energy_above_hull_meV_per_atom": 2, "magnetic_order": "antiferromagnetic"}, "notes_on_the_results": {"notes": ["In the calculated order, spins are opposed in all of the Ag1–Ag1 pairs at 3.30 Å and in all of the Ag4–Ag4 pairs at 3.30 Å. An element's sites are numbered as they come in the structure. The real crystal's pattern can be another.", "It isn't an altermagnet, since a translation takes one spin's atoms to the other's, which makes the two spins' bands the same at every k-point. None of the orders that were searched is one.", "The remaining notes are on the crystal's structure and ground state.", "The crystal's relaxation moved far from the starting structure.", "Without a U, the gap in r²SCAN of a compound with moments on an open d shell can be several times too narrow."]}}